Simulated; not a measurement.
{"formula": "BaZn2As2", "space_group": "Pnma", "property": "relaxed structure and ground state", "method": {"name": "r²SCAN", "program": "VASP 6.6.1", "in_general": "The crystal is relaxed with density functional theory in VASP, a plane-wave PAW code, using r²SCAN, a meta-GGA functional, with spin. DFT starts from a learned potential's guess (PET-MAD or PET-OMat) where that lies near the starting structure, and from the starting structure too where the guess goes far. A few collinear magnetic orders are tried wherever a moment survives, and the relaxation keeps the starting symmetry unless such an order lowers it. All this is at 0 K, for perfectly ordered crystals, without zero-point energy, spin–orbit coupling, a Hubbard U or long-range dispersion forces. VASP gives the energies, forces and stresses, and our own optimiser moves the atoms and the cell, with the stress corrected for the finite cutoff."}, "values": {"volume_Å3_per_atom": 23.17, "density_g_per_cm3": 5.99, "formation_energy_eV_per_atom": -0.842, "cohesive_energy_eV_per_atom": 2.98, "band_gap_eV": 0.52, "least_direct_gap_eV": 0.52, "magnetic_order": "none"}, "structure": {"cell": {"a": 10.026, "b": 4.254, "c": 10.865}, "sites": [["Ba", "4c", 0.2469, 0.25, 0.3271], ["Zn", "4c", 0.0479, 0.25, 0.6176], ["Zn", "4c", 0.0994, 0.25, 0.0508], ["As", "4c", 0.3509, 0.25, 0.0405], ["As", "4c", 0.4789, 0.25, 0.6591]], "relaxed_in": "r²SCAN", "starting_structure": "a measured one from the Crystallography Open Database", "before_relaxation": {"space_group": "Pnma", "cell": {"a": 10.01, "b": 4.246, "c": 10.91}, "sites": [["Ba", "4c", 0.2465, 0.25, 0.3248], ["Zn", "4c", 0.0498, 0.25, 0.6154], ["Zn", "4c", 0.0964, 0.25, 0.05], ["As", "4c", 0.348, 0.25, 0.0386], ["As", "4c", 0.4792, 0.25, 0.6618]]}}, "measured": ["Measured at an unlisted temperature: a = 10.010 Å, b = 4.246 Å and c = 10.910 Å (Zeitschrift für Naturforschung B 33, 151, 1978; COD 7221354). The relaxed volume is 0.1% smaller. In the measured cell, the relaxed fractional coordinates put every atom within 0.04 Å of its measured place."], "notes_on_the_results": {"notes": ["Relaxed BaZn₂As₂: space group Pnma, 20 atoms in the primitive cell, 23.17 Å³ per atom, 5.99 g/cm³", "Neighbours: Ba has 7 As at 3.28 to 3.60 Å and 3 Zn (1 at 3.35 and 2 at 3.58 Å) [2 more As at 4.22 to 4.29 Å]. Zn1 has 4 As (2 at 2.50, 1 at 2.52 and 1 at 2.62 Å) [ZnAs₄, with angles of 95, 115 and 116°]. Zn2 has 4 As (1 at 2.52, 2 at 2.55 and 1 at 2.58 Å) and 2 Zn at 3.12 Å [ZnAs₄ tetrahedron, angles 105 to 115°]. As1 has 4 Zn (2 at 2.50, 1 at 2.52 and 1 at 2.62 Å) and 3 Ba (1 at 3.28 and 2 at 3.30 Å). As2 has 4 Zn (1 at 2.52, 2 at 2.55 and 1 at 2.58 Å) and 4 Ba (2 at 3.48 and 2 at 3.60 Å).", "Formation energy: −0.842 eV per atom, from bcc Ba (space group Im-3m), hcp Zn (space group P6_3/mmc) and black As (space group Cmce, not its usual form).", "Magnetism: no moments survive from a start with parallel spins.", "Band gap (r²SCAN): 0.52 eV, direct, at Γ."]}, "run_times": {"this_calculation": ["VASP, r²SCAN single point (20 atoms, 12 k-points, spin-polarised, light settings): 12 min on 4 vCPUs (AMD EPYC).", "VASP, r²SCAN single point, 2 runs (20 atoms): 4.8 min (40 k-points) and 6.3 min (48 k-points) on 16 vCPUs (Intel Xeon).", "The learned potential PET-OMat, finite-difference Hessian to precondition DFT's relaxation (20 atoms): 8 s on 4 vCPUs (Intel Xeon).", "VASP, r²SCAN relaxation (20 atoms, 24 k-points, 3 steps): 12 min on 16 vCPUs (AMD EPYC).", "VASP, r²SCAN single point with band energies (20 atoms, 40 k-points, bands at 87 k-points): 18 min on 16 vCPUs (Intel Xeon).", "Together these used 12 vCPU-hours."]}}